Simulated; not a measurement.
{"series": "AlN with n Mg on cation sites and n Zr on cation sites, in a cell of 48 formula units, with the dopants filling whole columns along c, stress-free", "what_changes": "the number n", "about": "These values are gathered from the members' own records, and the series may have further members that aren't given here. A pair of members is compared in the methods that have both. The methods disagree on it if two put it in opposite orders, each by more than any stated margin, and it's otherwise too close to tell if one is within that margin. Signs are counted likewise. A percentage is null where the mean size is within the margin. Agreement between methods doesn't show that they're right.", "quantities": [{"quantity": "the rock salt phase's energy over the wurtzite phase's, in meV per formula unit", "methods_and_checks": ["DFT, from structures that the learned potential PET-MAD proposed. Each semilocal functional has its own relaxations, and any other method is a single point on those of r²SCAN+rVV10. Rock salt's cations are always quasi-random. The nearest checks against measurements follow, for r²SCAN+rVV10. The dopant's share past which rock salt is lower than wurtzite, against where it first appears in films: 33% off on 4 values (mark 25%). This missed our marks. It's 49% against 35 to 40% in AlScN, 37% against 58% in ZnMgO, and 19% against 30% in AlCrN."], "members": [{"member": "n = 0 (Al48N48)", "r²SCAN+rVV10": 300.9, "r²SCAN": 342.2, "PBEsol": 208.7, "LDA": 194.0, "HSE06": 290.4, "RPA@r²SCAN": 313.4}, {"member": "n = 6 (Al36Mg6Zr6N48)", "r²SCAN+rVV10": 233.3, "r²SCAN": 275.8, "PBEsol": 147.0, "LDA": 132.5, "HSE06": 230.5}, {"member": "n = 12 (Al24Mg12Zr12N48)", "r²SCAN+rVV10": 120.0, "r²SCAN": 162.7, "PBEsol": 51.5, "LDA": 35.1, "HSE06": 127.5}], "agreement": {"margin": 2.0, "all methods": {"on_each_member's_sign": {"agree": 3, "disagree": 0}, "on_each_pair's_order": {"agree": 3, "disagree": 0}}, "r²SCAN against r²SCAN+rVV10": {"on_each_member's_sign": {"agree": 3, "disagree": 0}, "on_each_pair's_order": {"agree": 3, "disagree": 0}, "mean_difference": 42.2, "mean_absolute_difference_as_percent_of_the_mean_size": 19.3, "mean_absolute_difference_in_changes_between_members_as_percent_of_their_mean_size": 0.8}, "PBEsol against r²SCAN+rVV10": {"on_each_member's_sign": {"agree": 3, "disagree": 0}, "on_each_pair's_order": {"agree": 3, "disagree": 0}, "mean_difference": -82.3, "mean_absolute_difference_as_percent_of_the_mean_size": 37.8, "mean_absolute_difference_in_changes_between_members_as_percent_of_their_mean_size": 13.1}, "LDA against r²SCAN+rVV10": {"on_each_member's_sign": {"agree": 3, "disagree": 0}, "on_each_pair's_order": {"agree": 3, "disagree": 0}, "mean_difference": -97.5, "mean_absolute_difference_as_percent_of_the_mean_size": 44.7, "mean_absolute_difference_in_changes_between_members_as_percent_of_their_mean_size": 12.2}, "HSE06 against r²SCAN+rVV10": {"on_each_member's_sign": {"agree": 3, "disagree": 0}, "on_each_pair's_order": {"agree": 3, "disagree": 0}, "mean_difference": -1.93, "mean_absolute_difference_as_percent_of_the_mean_size": 3.2, "mean_absolute_difference_in_changes_between_members_as_percent_of_their_mean_size": 10.0}}}, {"quantity": "the wurtzite phase's gap, in eV", "methods_and_checks": ["DFT, from structures that the learned potential PET-MAD proposed. Each semilocal functional has its own relaxations, and any other method is a single point on those of r²SCAN+rVV10. The gap counts a defect's level. The nearest checks against measurements follow. The HSE06 gap, against AlScN, AlBN, AlYN and ZnMgO films: 12% off on 13 values (mark 10%); the changes are 39% off; 7 of 8 go the right way. This missed our marks."], "members": [{"member": "n = 0 (Al48N48)", "r²SCAN+rVV10": 4.89, "r²SCAN": 4.9, "PBEsol": 4.11, "LDA": 4.42, "HSE06": 5.63, "G₀W₀@r²SCAN": 6.42}, {"member": "n = 6 (Al36Mg6Zr6N48)", "r²SCAN+rVV10": 3.65, "r²SCAN": 3.67, "PBEsol": 3.14, "LDA": 3.14, "HSE06": 4.43}, {"member": "n = 12 (Al24Mg12Zr12N48)", "r²SCAN+rVV10": 2.86, "r²SCAN": 2.88, "PBEsol": 2.45, "LDA": 2.43, "HSE06": 3.67}], "agreement": {"margin": 0.03, "all methods": {"on_each_member's_sign": {"agree": 3, "disagree": 0}, "on_each_pair's_order": {"agree": 3, "disagree": 0}}, "r²SCAN against r²SCAN+rVV10": {"on_each_member's_sign": {"agree": 3, "disagree": 0}, "on_each_pair's_order": {"agree": 3, "disagree": 0}, "mean_difference": 0.0167, "mean_absolute_difference_as_percent_of_the_mean_size": 0.4, "mean_absolute_difference_in_changes_between_members_as_percent_of_their_mean_size": 0.5}, "PBEsol against r²SCAN+rVV10": {"on_each_member's_sign": {"agree": 3, "disagree": 0}, "on_each_pair's_order": {"agree": 3, "disagree": 0}, "mean_difference": -0.567, "mean_absolute_difference_as_percent_of_the_mean_size": 14.9, "mean_absolute_difference_in_changes_between_members_as_percent_of_their_mean_size": 18.2}, "LDA against r²SCAN+rVV10": {"on_each_member's_sign": {"agree": 3, "disagree": 0}, "on_each_pair's_order": {"agree": 3, "disagree": 0}, "mean_difference": -0.47, "mean_absolute_difference_as_percent_of_the_mean_size": 12.4, "mean_absolute_difference_in_changes_between_members_as_percent_of_their_mean_size": 3.9}, "HSE06 against r²SCAN+rVV10": {"on_each_member's_sign": {"agree": 3, "disagree": 0}, "on_each_pair's_order": {"agree": 3, "disagree": 0}, "mean_difference": 0.777, "mean_absolute_difference_as_percent_of_the_mean_size": 20.4, "mean_absolute_difference_in_changes_between_members_as_percent_of_their_mean_size": 3.4}}}, {"quantity": "the barrier to uniform reversal by the layered hexagonal structure, in meV per formula unit", "methods_and_checks": ["DFT, from structures that the learned potential PET-MAD proposed. Each semilocal functional has its own relaxations, and any other method is a single point on those of r²SCAN+rVV10. A barrier is its top over the starting state, so it leaves out the larger climb from any lower structure on the way. Barriers have no measured values. The nearest checks against measurements follow, for r²SCAN+rVV10. The steepest slope of a uniform reversal's energy against its polarisation, in stress-free cells, against alloy films' coercive fields: 4.0 times as large on 9 values (mark 50%). This missed our marks. In clamped AlScN it's 6 times. Films switch by nuclei and moving walls. That slope's relative changes, against those of coercive fields: the changes are 39% off; 12 of 14 go the right way. This met our marks."], "members": [{"member": "n = 0 (Al48N48)", "r²SCAN+rVV10": 226.2, "r²SCAN": 234.8, "PBEsol": 194.5, "LDA": 194.1, "HSE06": 223.6, "RPA@r²SCAN": 243.0}, {"member": "n = 6 (Al36Mg6Zr6N48)", "r²SCAN+rVV10": 154.1, "r²SCAN": 163.2, "PBEsol": 120.0, "LDA": 116.8, "HSE06": 149.6}, {"member": "n = 12 (Al24Mg12Zr12N48)", "r²SCAN+rVV10": 66.0, "r²SCAN": 74.0, "PBEsol": 40.0, "LDA": 35.7, "HSE06": 63.0}], "agreement": {"margin": 2.0, "all methods": {"on_each_member's_sign": {"agree": 3, "disagree": 0}, "on_each_pair's_order": {"agree": 3, "disagree": 0}}, "r²SCAN against r²SCAN+rVV10": {"on_each_member's_sign": {"agree": 3, "disagree": 0}, "on_each_pair's_order": {"agree": 3, "disagree": 0}, "mean_difference": 8.57, "mean_absolute_difference_as_percent_of_the_mean_size": 5.8, "mean_absolute_difference_in_changes_between_members_as_percent_of_their_mean_size": 0.7}, "PBEsol against r²SCAN+rVV10": {"on_each_member's_sign": {"agree": 3, "disagree": 0}, "on_each_pair's_order": {"agree": 3, "disagree": 0}, "mean_difference": -30.6, "mean_absolute_difference_as_percent_of_the_mean_size": 20.6, "mean_absolute_difference_in_changes_between_members_as_percent_of_their_mean_size": 5.1}, "LDA against r²SCAN+rVV10": {"on_each_member's_sign": {"agree": 3, "disagree": 0}, "on_each_pair's_order": {"agree": 3, "disagree": 0}, "mean_difference": -33.2, "mean_absolute_difference_as_percent_of_the_mean_size": 22.3, "mean_absolute_difference_in_changes_between_members_as_percent_of_their_mean_size": 4.4}, "HSE06 against r²SCAN+rVV10": {"on_each_member's_sign": {"agree": 3, "disagree": 0}, "on_each_pair's_order": {"agree": 3, "disagree": 0}, "mean_difference": -3.37, "mean_absolute_difference_as_percent_of_the_mean_size": 2.3, "mean_absolute_difference_in_changes_between_members_as_percent_of_their_mean_size": 1.2}}}, {"quantity": "the barrier on the lowest free path found, in meV per formula unit", "methods_and_checks": ["DFT, from structures that the learned potential PET-MAD proposed. Each semilocal functional has its own relaxations, and any other method is a single point on those of r²SCAN+rVV10. A barrier is its top over the starting state, so it leaves out the larger climb from any lower structure on the way. On a free path the rows of atoms needn't reverse in step, so its barrier depends on the cell's size. The main method is r²SCAN+rVV10. The other methods have only the saddle that is highest in the main one. Barriers have no measured values. The nearest checks against measurements follow, for r²SCAN+rVV10. The steepest slope of a uniform reversal's energy against its polarisation, in stress-free cells, against alloy films' coercive fields: 4.0 times as large on 9 values (mark 50%). This missed our marks. In clamped AlScN it's 6 times. Films switch by nuclei and moving walls. That slope's relative changes, against those of coercive fields: the changes are 39% off; 12 of 14 go the right way. This met our marks."], "members": [{"member": "n = 0 (Al48N48)", "r²SCAN+rVV10": 95.0, "r²SCAN": 91.4, "PBEsol": 92.5, "LDA": 96.0, "HSE06": 92.0}, {"member": "n = 6 (Al36Mg6Zr6N48)", "r²SCAN+rVV10": 72.3, "r²SCAN": 70.1, "PBEsol": 69.0, "LDA": 71.0, "HSE06": 68.7}, {"member": "n = 12 (Al24Mg12Zr12N48)", "note": "Its own record lists a doubt. In LDA no saddle was found near the free path's top, so it has no value there.", "r²SCAN+rVV10": 51.3, "r²SCAN": 50.2, "PBEsol": 34.6, "HSE06": 48.4}], "agreement": {"margin": 2.0, "all methods": {"on_each_member's_sign": {"agree": 3, "disagree": 0}, "on_each_pair's_order": {"agree": 3, "disagree": 0}}, "r²SCAN against r²SCAN+rVV10": {"on_each_member's_sign": {"agree": 3, "disagree": 0}, "on_each_pair's_order": {"agree": 3, "disagree": 0}, "mean_difference": -2.3, "mean_absolute_difference_as_percent_of_the_mean_size": 3.2, "mean_absolute_difference_in_changes_between_members_as_percent_of_their_mean_size": 5.7}, "PBEsol against r²SCAN+rVV10": {"on_each_member's_sign": {"agree": 3, "disagree": 0}, "on_each_pair's_order": {"agree": 3, "disagree": 0}, "mean_difference": -7.5, "mean_absolute_difference_as_percent_of_the_mean_size": 10.3, "mean_absolute_difference_in_changes_between_members_as_percent_of_their_mean_size": 32.5}, "HSE06 against r²SCAN+rVV10": {"on_each_member's_sign": {"agree": 3, "disagree": 0}, "on_each_pair's_order": {"agree": 3, "disagree": 0}, "mean_difference": -3.17, "mean_absolute_difference_as_percent_of_the_mean_size": 4.3, "mean_absolute_difference_in_changes_between_members_as_percent_of_their_mean_size": 1.6}, "LDA against r²SCAN+rVV10": {"on_each_member's_sign": {"agree": 2, "disagree": 0}, "on_each_pair's_order": {"agree": 1, "disagree": 0}, "mean_difference": -0.15, "mean_absolute_difference_as_percent_of_the_mean_size": 1.4, "mean_absolute_difference_in_changes_between_members_as_percent_of_their_mean_size": 10.1}}}, {"quantity": "the polarisation that reverses by the layered hexagonal structure, in μC/cm²", "methods_and_checks": ["DFT, from structures that the learned potential PET-MAD proposed. Each semilocal functional has its own relaxations, and any other method is a single point on those of r²SCAN+rVV10. The nearest checks against measurements follow, for r²SCAN+rVV10. The polarisation, against the remanent one of AlScN, AlBN, AlYN, AlGdN, GaScN and ZnMgO films: 7% off on 15 values (mark 10%); the changes are 37% off; 6 of 6 go the right way. This met our marks."], "members": [{"member": "n = 0 (Al48N48)", "r²SCAN+rVV10": 135.0, "r²SCAN": 134.7, "PBEsol": 133.8, "LDA": 136.0}, {"member": "n = 6 (Al36Mg6Zr6N48)", "r²SCAN+rVV10": 115.2, "r²SCAN": 115.2, "PBEsol": 113.7, "LDA": 115.0}, {"member": "n = 12 (Al24Mg12Zr12N48)", "r²SCAN+rVV10": 92.9, "r²SCAN": 93.7, "PBEsol": 89.6, "LDA": 89.8}], "agreement": {"margin": 0.3, "all methods": {"on_each_member's_sign": {"agree": 3, "disagree": 0}, "on_each_pair's_order": {"agree": 3, "disagree": 0}}, "r²SCAN against r²SCAN+rVV10": {"on_each_member's_sign": {"agree": 3, "disagree": 0}, "on_each_pair's_order": {"agree": 3, "disagree": 0}, "mean_difference": 0.167, "mean_absolute_difference_as_percent_of_the_mean_size": 0.3, "mean_absolute_difference_in_changes_between_members_as_percent_of_their_mean_size": 2.6}, "PBEsol against r²SCAN+rVV10": {"on_each_member's_sign": {"agree": 3, "disagree": 0}, "on_each_pair's_order": {"agree": 3, "disagree": 0}, "mean_difference": -2.0, "mean_absolute_difference_as_percent_of_the_mean_size": 1.7, "mean_absolute_difference_in_changes_between_members_as_percent_of_their_mean_size": 5.0}, "LDA against r²SCAN+rVV10": {"on_each_member's_sign": {"agree": 3, "disagree": 0}, "on_each_pair's_order": {"agree": 3, "disagree": 0}, "mean_difference": -0.767, "mean_absolute_difference_as_percent_of_the_mean_size": 1.3, "mean_absolute_difference_in_changes_between_members_as_percent_of_their_mean_size": 9.7}}}]}